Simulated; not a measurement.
{"formula": "C21H15NS", "space_group": "P-1", "property": "electric field gradients and quadrupole couplings", "method": {"name": "r²SCAN+rVV10", "program": "dft", "known_error": "In our tests on 74 crystals, 83 quadrupole couplings of various elements lay typically 10% from the measured ones, and within 25% four times in five, though small ones can be far off."}, "notes": ["The gradients are for atoms at rest. Vzz is the tensor's principal value of largest size. A coupling is the size of eQVzz/h, for the isotope's tabulated quadrupole moment Q (Stone, IAEA, INDC(NDS)-0833, 2021). A site's number counts its element's sites in the structure's order.", "Our tests had no ²H, and no ¹⁴N in a molecule. Where water or a CH₃, NH₃ or NH₄ group turns, a measured coupling is an average, and can be far smaller.", "The remaining notes are on the crystal's structure and ground state.", "In a crystal of molecules, the gap in r²SCAN+rVV10 was typically 35 to 45% narrower than by G₀W₀ in our tests."], "caution": "Some of these results are doubtful; see the notes after them.", "values": {"sites": {"C1": {"Vzz_1e21_V_per_m2": -2.59, "asymmetry": 0.26}, "C2": {"Vzz_1e21_V_per_m2": 3.11, "asymmetry": 0.09}, "C3": {"Vzz_1e21_V_per_m2": 2.38, "asymmetry": 0.19}, "C4": {"Vzz_1e21_V_per_m2": 2.52, "asymmetry": 0.31}, "C5": {"Vzz_1e21_V_per_m2": 3.03, "asymmetry": 0.16}, "C6": {"Vzz_1e21_V_per_m2": 1.75, "asymmetry": 0.14}, "C7": {"Vzz_1e21_V_per_m2": 2.09, "asymmetry": 0.3}, "C8": {"Vzz_1e21_V_per_m2": 3.12, "asymmetry": 0.09}, "C9": {"Vzz_1e21_V_per_m2": 2.4, "asymmetry": 0.23}, "C10": {"Vzz_1e21_V_per_m2": 2.63, "asymmetry": 0.91}, "C11": {"Vzz_1e21_V_per_m2": 2.97, "asymmetry": 0.14}, "C12": {"Vzz_1e21_V_per_m2": 3.14, "asymmetry": 0.16}, "C13": {"Vzz_1e21_V_per_m2": 3.01, "asymmetry": 0.1}, "C14": {"Vzz_1e21_V_per_m2": -2.66, "asymmetry": 0.52}, "C15": {"Vzz_1e21_V_per_m2": 2.94, "asymmetry": 0.21}, "C16": {"Vzz_1e21_V_per_m2": 3.31, "asymmetry": 0.24}, "C17": {"Vzz_1e21_V_per_m2": 2.38, "asymmetry": 0.22}, "C18": {"Vzz_1e21_V_per_m2": 3.14, "asymmetry": 0.07}, "C19": {"Vzz_1e21_V_per_m2": 2.93, "asymmetry": 0.16}, "C20": {"Vzz_1e21_V_per_m2": 2.71, "asymmetry": 0.22}, "C21": {"Vzz_1e21_V_per_m2": 2.28, "asymmetry": 0.71}, "H1": {"Vzz_1e21_V_per_m2": 2.84, "asymmetry": 0.06, "isotope": "2H", "quadrupole_coupling_size_MHz": 0.196, "highest_NQR_line_MHz": 0.15}, "H2": {"Vzz_1e21_V_per_m2": 2.83, "asymmetry": 0.08, "isotope": "2H", "quadrupole_coupling_size_MHz": 0.195, "highest_NQR_line_MHz": 0.15}, "H3": {"Vzz_1e21_V_per_m2": 2.82, "asymmetry": 0.07, "isotope": "2H", "quadrupole_coupling_size_MHz": 0.195, "highest_NQR_line_MHz": 0.149}, "H4": {"Vzz_1e21_V_per_m2": 2.85, "asymmetry": 0.06, "isotope": "2H", "quadrupole_coupling_size_MHz": 0.197, "highest_NQR_line_MHz": 0.15}, "H5": {"Vzz_1e21_V_per_m2": 2.83, "asymmetry": 0.09, "isotope": "2H", "quadrupole_coupling_size_MHz": 0.196, "highest_NQR_line_MHz": 0.151}, "H6": {"Vzz_1e21_V_per_m2": 2.91, "asymmetry": 0.07, "isotope": "2H", "quadrupole_coupling_size_MHz": 0.201, "highest_NQR_line_MHz": 0.154}, "H7": {"Vzz_1e21_V_per_m2": 2.91, "asymmetry": 0.07, "isotope": "2H", "quadrupole_coupling_size_MHz": 0.201, "highest_NQR_line_MHz": 0.154}, "H8": {"Vzz_1e21_V_per_m2": 2.88, "asymmetry": 0.06, "isotope": "2H", "quadrupole_coupling_size_MHz": 0.199, "highest_NQR_line_MHz": 0.152}, "H9": {"Vzz_1e21_V_per_m2": 2.92, "asymmetry": 0.05, "isotope": "2H", "quadrupole_coupling_size_MHz": 0.202, "highest_NQR_line_MHz": 0.154}, "H10": {"Vzz_1e21_V_per_m2": 2.89, "asymmetry": 0.05, "isotope": "2H", "quadrupole_coupling_size_MHz": 0.2, "highest_NQR_line_MHz": 0.153}, "H11": {"Vzz_1e21_V_per_m2": 2.79, "asymmetry": 0.04, "isotope": "2H", "quadrupole_coupling_size_MHz": 0.193, "highest_NQR_line_MHz": 0.146}, "H12": {"Vzz_1e21_V_per_m2": 2.85, "asymmetry": 0.06, "isotope": "2H", "quadrupole_coupling_size_MHz": 0.197, "highest_NQR_line_MHz": 0.151}, "H13": {"Vzz_1e21_V_per_m2": 2.88, "asymmetry": 0.07, "isotope": "2H", "quadrupole_coupling_size_MHz": 0.199, "highest_NQR_line_MHz": 0.153}, "H14": {"Vzz_1e21_V_per_m2": 2.85, "asymmetry": 0.07, "isotope": "2H", "quadrupole_coupling_size_MHz": 0.197, "highest_NQR_line_MHz": 0.151}, "H15": {"Vzz_1e21_V_per_m2": 2.88, "asymmetry": 0.08, "isotope": "2H", "quadrupole_coupling_size_MHz": 0.199, "highest_NQR_line_MHz": 0.153}, "N": {"Vzz_1e21_V_per_m2": -7.19, "asymmetry": 0.39, "Vzz_axis": "at 58° to its shortest bond (to C)", "isotope": "14N", "quadrupole_coupling_size_MHz": 3.55, "highest_NQR_line_MHz": 3.01}, "S": {"Vzz_1e21_V_per_m2": 17.6, "asymmetry": 0.91, "isotope": "33S", "quadrupole_coupling_size_MHz": 29.6, "highest_NQR_line_MHz": 16.7}}}, "structure": {"cell": {"a": 6.099, "b": 11.811, "c": 11.62, "alpha": 109.08, "beta": 96.61, "gamma": 104.21}, "sites": [["C", "2i", 0.001, 0.1743, 0.184], ["C", "2i", 0.019, 0.7888, 0.4669], ["C", "2i", 0.0285, 0.6666, 0.4403], ["C", "2i", 0.0637, 0.0647, 0.1685], ["C", "2i", 0.0837, 0.4081, 0.2886], ["C", "2i", 0.1246, 0.5957, 0.7866], ["C", "2i", 0.1414, 0.2907, 0.2718], ["C", "2i", 0.14, 0.3268, 0.8989], ["C", "2i", 0.1821, 0.8751, 0.4382], ["C", "2i", 0.2054, 0.6291, 0.3856], ["C", "2i", 0.232, 0.4133, 0.0202], ["C", "2i", 0.2676, 0.0706, 0.2387], ["C", "2i", 0.2409, 0.233, 0.8501], ["C", "2i", 0.2787, 0.6981, 0.8778], ["C", "2i", 0.3575, 0.8382, 0.3836], ["C", "2i", 0.3487, 0.2937, 0.3412], ["C", "2i", 0.3709, 0.7173, 0.3588], ["C", "2i", 0.412, 0.1858, 0.3249], ["C", "2i", 0.4198, 0.4049, 0.0927], ["C", "2i", 0.43, 0.2247, 0.9222], ["C", "2i", 0.4784, 0.6898, 0.9552], ["H", "2i", -0.0095, 0.3315, 0.8423], ["H", "2i", 0.0477, 0.0243, 0.8997], ["H", "2i", 0.0983, 0.4, 0.5364], ["H", "2i", 0.1175, 0.1839, 0.4895], ["H", "2i", 0.1533, 0.5059, 0.7744], ["H", "2i", 0.1736, 0.9701, 0.4581], ["H", "2i", 0.1565, 0.4876, 0.0594], ["H", "2i", 0.1708, 0.1658, 0.7556], ["H", "2i", 0.3142, -0.0149, 0.2254], ["H", "2i", 0.4873, 0.905, 0.3622], ["H", "2i", 0.4588, 0.3837, 0.4084], ["H", "2i", 0.426, 0.8091, 0.6214], ["H", "2i", 0.51, 0.6891, 0.3186], ["H", "2i", 0.4838, 0.47, 0.1883], ["H", "2i", 0.4912, 0.848, 0.1174], ["N", "2i", 0.2358, 0.5119, 0.365], ["S", "2i", 0.2557, 0.848, 0.9149]], "relaxed_in": "r²SCAN+rVV10", "starting_structure": "a measured one from the Crystallography Open Database"}, "ground_state": {"method": "r²SCAN+rVV10", "program": "dft", "energy_above_hull_meV_per_atom": 193, "magnetic_order": "none"}, "notes_on_the_results": {"notes": ["By Löwdin's projections, N's p orbital along the axis of Vzz holds 1.57 electrons, and the two across it 1.20 each on average. These counts move charge from anions to cations, so they compare only between sites with like neighbours, and to about 0.03 electron. In our tests such counts followed large changes of a gradient, but not always those of about 10%.", "Where the asymmetry is near 1, Vzz's sign and axis say little.", "The remaining notes are on the crystal's structure and ground state.", "Its volume ends 6% smaller than in the measured structure from which it began. The calculation leaves out thermal and zero-point expansion."]}, "run_times": {"this_property": ["r²SCAN+rVV10 single point with electric field gradients (76 atoms, 60 k-points): 20 s on 16 vCPUs (AMD EPYC).", "r²SCAN+rVV10 single point (76 atoms, 60 k-points): 34 s on 16 vCPUs (AMD EPYC).", "Together these used 14 vCPU-minutes."]}}